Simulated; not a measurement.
{"formula": "SnPO3F", "space_group": "P2_1/c", "property": "band gap under pressure", "method": {"name": "r²SCAN+rVV10, from cells of slightly less and more volume with the shape and atoms relaxed, at 0 K", "program": "dft", "known_error": "In our tests of r²SCAN on nine mostly stiff crystals without moments, the gap's dE/d ln V was on average 1.0 eV from the measured one and its dE/dP 7 meV per GPa, though a soft crystal's error per GPa can be many times that."}, "notes": ["Its molecules, chains or layers are only weakly bound to one another, so the modulus, and any slope per GPa, is rough.", "The slopes leave out spin–orbit coupling, which can change them.", "The remaining notes are on the crystal's structure and ground state.", "The gap in r²SCAN+rVV10 is typically 20 to 30% too narrow, by our tests."], "values": {"gap_slope_with_pressure_meV_per_GPa": -128, "gap_slope_with_log_volume_eV": 2.93, "least_direct_gap_slope_with_log_volume_eV": 2.93, "hydrostatic_bulk_modulus_GPa": 22.9}, "structure": {"cell": {"a": 4.623, "b": 12.443, "c": 6.099, "beta": 98.1}, "sites": [["Sn", "4e", 0.0289, 0.1249, 0.2655], ["P", "4e", 0.4029, 0.6483, 0.8419], ["O", "4e", 0.2132, 0.7302, 0.7071], ["O", "4e", 0.2401, 0.5752, 0.9829], ["O", "4e", 0.3138, 0.1948, 0.5387], ["F", "4e", 0.4998, 0.5718, 0.6614]], "relaxed_in": "r²SCAN+rVV10", "starting_structure": "a calculated one from the Materials Project"}, "ground_state": {"method": "r²SCAN+rVV10", "program": "dft", "energy_above_hull_meV_per_atom": 0, "band_gap_eV": 3.68, "band_gap_with_spin_orbit_eV": 3.66, "magnetic_order": "none"}, "notes_on_the_results": {"notes": ["With 2% less and more volume (steps of 0.02 in ln V), and the shape and atoms relaxed, the pressure changes by +0.50 and −0.42 GPa, which is a bulk modulus of 22.9 GPa. Each 1% of volume changes a by 0.14%, b by 0.39% and c by 0.51%, and the angles too.", "The r²SCAN+rVV10 gap changes by −60 meV when squeezed and by +58 meV when stretched, so dE/d ln V is 2.93 eV and dE/dP is −128.0 meV per GPa.", "The gap stays direct, so the least direct gap has nearly the same slope."]}, "run_times": {"this_property": ["r²SCAN+rVV10 relaxation in a fixed cell, 7 runs (24 atoms, 112 k-points): from 14 s (1 step) to 34 s (6 steps) on 16 vCPUs (AMD EPYC), summing to 3.0 min.", "r²SCAN+rVV10 single point with band energies, 3 runs (24 atoms, bands at 34 k-points): from 8 s (24 k-points) to 11 s (30 k-points) on 16 vCPUs (AMD EPYC), summing to 29 s.", "Together these used 56 vCPU-minutes."]}}